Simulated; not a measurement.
{"formula": "Ti2Co3Si2", "space_group": "R3m", "property": "orbital make-up of the electronic states", "method": {"name": "r²SCAN, with Löwdin's projections of the states", "program": "our DFT code", "known_error": "In our tests on 61 crystals, our DFT code and VASP agreed within 0.05 eV on a centre and 1 point on a share nine times in ten, but another choice of orbitals often changes a share by 10 to 60% of itself, and typically moves a centre by 0.1 eV, or by 0.3 for an early metal's d and 0.7 for a metal's p."}, "notes": ["Our DFT code projects the states on free atoms' orbitals, made orthogonal by Löwdin's method, and our own script averages over energy, so counts and shares are approximate.", "A shell's centre is the mean energy of the middle 80% of its filled states, over all its element's atoms, and its marks are the means around their 10% and 90% points. Its count includes its share of the bonds, so a formally empty shell has one too.", "Energies are from the Fermi level, and states are counted down to −12 eV, or −17 for Ti 3d and Si 3p. A shell may have gaps between its marks, so its centre is a mean and needn't be a level. Weight in a distant band can pull a mark far out, and the centre too.", "Densities of states are of both spins, and are converged to about 5%, except beside narrow peaks and in dips. Those at the Fermi level are averaged over about 0.1 eV, so beside a steep edge they take in its tail.", "The rest of the states lies in shells that aren't named, such as most elements' outer s, or in no orbital, as between the atoms. Most metals' empty p shells aren't projected on, so their neighbours' counts and shares take in part of that weight.", "The remaining notes are on the crystal's structure and ground state.", "r²SCAN puts the magnetic metals Cr, Fe and Co too low in energy beside many of their compounds, so one that has been made can seem unstable, most of all where that element is among its competing phases.", "r²SCAN can give a metal moments that are too large, or that the real one lacks, and can choose the wrong order."], "caution": "The crystal's structure or ground state is in some doubt; see the notes after the results.", "values": {"filled_shells": {"Ti 3d": {"electrons_per_atom": 2.9, "centre_eV": -2.54, "lower_mark_eV": -5.7, "upper_mark_eV": -0.8}, "Co 3d": {"electrons_per_atom": 8.0, "centre_eV": -2.31, "lower_mark_eV": -4.2, "upper_mark_eV": -1.1}, "Si 3p": {"electrons_per_atom": 3.2, "centre_eV": -3.94, "lower_mark_eV": -6.0, "upper_mark_eV": -1.2}}, "states_at_the_fermi_level_per_eV_per_atom": 0.5, "mean_states_per_eV_per_atom_in_ranges_from_the_fermi_level": {"−1.5 to 0 eV": 0.75, "−0.3 to 0 eV": 0.47, "0 to 0.3 eV": 0.42, "0 to 1.5 eV": 0.56}, "shares_at_the_fermi_level_percent": {"Co 3d": 52, "Ti 3d": 27, "Si 3p": 15, "the rest": 5}, "states_at_the_fermi_level_per_eV_per_atom_of_its_element": {"Ti 3d": 0.47, "Co 3d": 0.61, "Si 3p": 0.26}}, "structure": {"cell": {"a": 3.96, "c": 19.391}, "sites": [["Ti", "3a", 0, 0, 0], ["Ti", "3a", 0, 0, 0.488], ["Co", "3a", 0, 0, 0.1216], ["Co", "3a", 0, 0, 0.6166], ["Co", "3a", 0, 0, 0.8717], ["Si", "3a", 0, 0, 0.2473], ["Si", "3a", 0, 0, 0.7425]], "relaxed_in": "r²SCAN", "starting_structure": "a guess, made by putting other elements into another crystal's structure, and relaxing or resizing it with learned potentials"}, "ground_state": {"method": "r²SCAN", "program": "our DFT code", "energy_above_hull_meV_per_atom": 48, "magnetic_order": "ferromagnetic", "kind_of_order_is_decided_in_this_method": false}, "notes_on_the_results": {"notes": ["Within 1.5 eV of the Fermi level the density of states, per eV and atom and averaged over about 0.1 eV, is highest (1.55) at the lower end of that range. Within 1.5 eV of the Fermi level it is lowest (0.036) at +0.50 eV.", "The remaining notes are on the crystal's structure and ground state.", "The magnetic order is undecided, since the lowest states are too close to rank with confidence."]}, "run_times": {"this_property": ["Our DFT code, r²SCAN single point with density of states (7 atoms, 11×11×11 k-mesh, 19×19×19 k-mesh for the density of states, spin-polarised): 91 s on 16 vCPUs (AMD EPYC)."]}}